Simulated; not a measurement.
{"formula": "Ba3YAl2O8", "space_group": "P2/c", "property": "electric field gradients and quadrupole couplings", "method": {"name": "r²SCAN", "program": "dft", "known_error": "In our tests on 74 crystals, none a known magnet or with a U, 83 quadrupole couplings lay typically 10% from the measured ones, but small ones can be far off, and in four salts with nearly degenerate d orbitals Fe's Mössbauer splittings were mostly 1.6 to 3 times too large."}, "notes": ["The gradients are for atoms at rest. Vzz is the tensor's principal value of largest size. A coupling is the size of eQVzz/h, for the isotope's tabulated quadrupole moment Q (Stone, IAEA, INDC(NDS)-0833, 2021). A site's number counts its element's sites in the structure's order.", "The gradients are those of the magnetic state, whose order, uneven filling of the orbitals or slight distortion can give a site a gradient or an asymmetry that the structure's symmetry forbids. Where it makes a site's atoms differ, the largest is given. An NQR line leaves out the hyperfine field of that order, which would split it.", "The remaining notes are on the crystal's structure and ground state.", "Where the moments lie on non-metals, the gap in r²SCAN can be far narrower than a hybrid functional's.", "r²SCAN can choose the wrong magnetic order, or give one to a crystal that really has none."], "caution": "Some of these results are doubtful; see the notes after them.", "values": {"sites": {"Ba1": {"Vzz_1e21_V_per_m2": 16.0, "asymmetry": 0.83, "isotope": "137Ba", "quadrupole_coupling_size_MHz": 91.4, "highest_NQR_line_MHz": 50.7}, "Ba2": {"Vzz_1e21_V_per_m2": 7.09, "asymmetry": 0.7, "isotope": "137Ba", "quadrupole_coupling_size_MHz": 40.4, "highest_NQR_line_MHz": 21.8}, "Y": {"Vzz_1e21_V_per_m2": -5.97, "asymmetry": 0.56}, "Al": {"Vzz_1e21_V_per_m2": -0.48, "asymmetry": 0.57, "Vzz_axis": "at 54° to its shortest bond (to O)", "isotope": "27Al", "quadrupole_coupling_size_MHz": 1.71, "highest_NQR_line_MHz": 0.485}, "O1": {"Vzz_1e21_V_per_m2": 12.2, "asymmetry": 0.12, "isotope": "17O", "quadrupole_coupling_size_MHz": 7.55, "highest_NQR_line_MHz": 2.26}, "O2": {"Vzz_1e21_V_per_m2": 1.42, "asymmetry": 0.11, "isotope": "17O", "quadrupole_coupling_size_MHz": 0.882, "highest_NQR_line_MHz": 0.264}, "O3": {"Vzz_1e21_V_per_m2": 0.96, "asymmetry": 0.65, "isotope": "17O", "quadrupole_coupling_size_MHz": 0.595, "highest_NQR_line_MHz": 0.167}, "O4": {"Vzz_1e21_V_per_m2": 0.53, "asymmetry": 0.86, "isotope": "17O", "quadrupole_coupling_size_MHz": 0.329, "highest_NQR_line_MHz": 0.089}}}, "structure": {"cell": {"a": 7.449, "b": 5.87, "c": 10.195, "beta": 94}, "sites": [["Ba", "2e", 0, 0.2235, 0.25], ["Ba", "4g", 0.3308, 0.2516, 0.582], ["Y", "2f", 0.5, 0.251, 0.25], ["Al", "4g", 0.2304, 0.2489, 0.9108], ["O", "4g", 0.0026, 0.2239, 0.6331], ["O", "4g", 0.2789, 0.2526, 0.0824], ["O", "4g", 0.3292, 0.4929, 0.8465], ["O", "4g", 0.3394, 0.0106, 0.8478]], "relaxed_in": "r²SCAN", "starting_structure": "a calculated one from the Alexandria database"}, "ground_state": {"method": "r²SCAN", "program": "dft", "energy_above_hull_meV_per_atom": 64, "magnetic_order": "ferromagnetic", "kind_of_order_is_decided_in_this_method": false}, "notes_on_the_results": {"notes": ["By Löwdin's projections, Al's p orbital along the axis of Vzz holds 0.45 electrons, and the two across it 0.44 each on average. These counts move charge from anions to cations, so they compare only between sites with like neighbours, and to about 0.03 electron. In our tests an imbalance of under 0.2 electron followed the gradient poorly.", "Where the asymmetry is near 1, Vzz's sign and axis say little.", "The remaining notes are on the crystal's structure and ground state.", "The crystal's relaxation began in space group P-3m1 with 14 atoms in the primitive cell, and didn't keep that symmetry.", "The magnetic order is undecided, since the lowest states are too close to rank with confidence.", "The gap depends on the order: in r²SCAN and on the same k-points, another state, with opposed spins and no net moment, has a gap that is 0.07 eV wider."]}, "run_times": {"this_property": ["r²SCAN single point with electric field gradients (56 atoms, 72 k-points, spin-polarised): 99 s on 16 vCPUs (AMD EPYC).", "r²SCAN single point (56 atoms, 72 k-points, spin-polarised): 2.6 min on 16 vCPUs (AMD EPYC).", "Together these used 68 vCPU-minutes."]}}